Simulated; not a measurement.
{"formula": "Zr2ON2", "space_group": "P1", "property": "spin–orbit splittings at the band edges", "method": {"name": "r²SCAN with spin–orbit coupling", "program": "dft", "known_error": "In our tests on 11 semiconductors with no atom heavier than tellurium, r²SCAN's split-off energies were typically 5% under the measured ones (in Carrier and Wei, arXiv:cond-mat/0403409), while its gaps are usually too narrow, and its spin splittings have had only one test against measurement (Sakano et al., arXiv:1205.3005)."}, "notes": ["The bands, and so the gap, were made self-consistent with spin–orbit coupling, with no atom moved.", "Coordinates of k are in the reciprocal axes of the conventional cell.", "The remaining notes are on the crystal's structure and ground state.", "The gap in r²SCAN is typically 20 to 30% too narrow, by our tests."], "caution": "The crystal's structure or ground state is in some doubt; see the notes after the results.", "structure": {"cell": {"a": 8.776, "b": 8.777, "c": 8.784, "alpha": 109.26, "beta": 109.42, "gamma": 109.55}, "sites": [["Zr", "1a", 0, 0, 0], ["Zr", "1a", 0.0013, 0.5014, 0.5112], ["Zr", "1a", 0.0399, 0.7513, 0.2844], ["Zr", "1a", 0.2193, 0.4704, 0.2501], ["Zr", "1a", 0.2425, 0.2879, 0.5348], ["Zr", "1a", 0.2484, 0.787, 0.036], ["Zr", "1a", 0.2773, 0.0266, 0.7485], ["Zr", "1a", 0.4685, 0.2497, 0.2164], ["Zr", "1a", 0.4869, 0.5004, 0], ["Zr", "1a", 0.5026, 0.9899, 0.4947], ["Zr", "1a", 0.5292, 0.755, 0.7889], ["Zr", "1a", 0.7117, 0.9684, 0.2524], ["Zr", "1a", 0.7499, 0.712, 0.4634], ["Zr", "1a", 0.7517, 0.2057, 0.9668], ["Zr", "1a", 0.791, 0.5335, 0.7518], ["Zr", "1a", 0.9713, 0.2475, 0.7163], ["O", "1a", 0.2383, 0.2205, 0.2726], ["O", "1a", 0.2599, 0.0358, 0.4814], ["O", "1a", 0.5386, 0.4895, 0.7652], ["O", "1a", 0.5554, 0.2806, 0.0208], ["O", "1a", 0.7222, 0.2733, 0.7377], ["O", "1a", 0.7619, 0.7712, 0.7298], ["O", "1a", 0.7681, 0.7325, 0.2262], ["O", "1a", 0.9474, 0.4671, 0.2242], ["N", "1a", 0.0101, 0.2414, 0.9705], ["N", "1a", 0.0321, 0.7737, 0.5392], ["N", "1a", 0.0427, 0.5305, 0.7724], ["N", "1a", 0.2295, 0.9943, 0.9582], ["N", "1a", 0.2331, 0.2614, 0.7717], ["N", "1a", 0.2697, 0.7295, 0.2672], ["N", "1a", 0.2738, 0.5408, 0.53], ["N", "1a", 0.4539, 0.7227, 0.9865], ["N", "1a", 0.4633, 0.5065, 0.2343], ["N", "1a", 0.4884, 0.9608, 0.7317], ["N", "1a", 0.514, 0.0463, 0.2763], ["N", "1a", 0.7278, 0.4576, 0.4721], ["N", "1a", 0.7375, 0.9634, 0.5154], ["N", "1a", 0.7731, 0.0113, 0.0446], ["N", "1a", 0.9683, 0.2265, 0.4531], ["N", "1a", 0.9829, 0.7618, 0.0349]], "relaxed_in": "r²SCAN", "starting_structure": "a calculated one from the Materials Project"}, "values": {"r²SCAN_gap_without_the_coupling_eV": 2.03, "r²SCAN_gap_with_the_coupling_eV": 2.03, "valence_top_at": "zone-boundary point k = (−0.5, 0.5, 0.5)", "conduction_bottom_at": "Γ", "valence_spin_splitting_meV": 0, "valence_spin_splitting_coefficient_α_eV_Å": "under 0.05", "conduction_spin_splitting_meV": 0, "conduction_spin_splitting_coefficient_α_eV_Å": "under 0.05"}, "ground_state": {"method": "r²SCAN", "program": "dft", "energy_above_hull_meV_per_atom": 7, "magnetic_order": "none"}, "notes_on_the_results": {"notes": ["Without the coupling, neither edge is a threefold level that lies clear of the other bands, so no split-off energy is given.", "Spins at the valence edge: the band's two branches lie within 1 meV of each other. Near the zone-boundary point k = (−0.5, 0.5, 0.5) they have no splitting that is linear in k, or one with a coefficient under 0.05 eV Å. The fit gives about 0.031, which is too small to be resolved here.", "Spins at the conduction edge: the band's two branches lie within 1 meV of each other. Near Γ they have no splitting that is linear in k, or one with a coefficient under 0.05 eV Å. The fit gives about 0.012, which is too small to be resolved here.", "The remaining notes are on the crystal's structure and ground state.", "The crystal lies 7 meV per atom above another structure of this formula, one from the Materials Project in space group P1 too but with its atoms arranged differently."]}, "run_times": {"this_property": ["r²SCAN+SOC single point with band energies (40 atoms, 3×3×3 k-mesh, with a search for the band edges over many further k-points): 3.7 min on 16 vCPUs (AMD EPYC)."]}}